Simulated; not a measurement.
{"formula": "MnCrF5", "space_group": "C2/c", "property": "band gap", "method": {"name": "HSE06, without phonons or spin–orbit coupling", "program": "dft", "known_error": "In our tests on 44 magnetic insulators of 3d metals, HSE06 missed the measured gap, mostly an edge of absorption, by 0.7 eV on average, and was usually too wide."}, "notes": ["The least direct gap is taken within one spin.", "HSE06's band edges were sought on its k-mesh, at points where the ground state's bands lie at or near their edges, and where its own levels pointed to a narrower gap. So a place that symmetry doesn't fix is usually taken from those bands, and is only rough.", "Excitations within a partly filled d shell can absorb light far below this gap.", "Coordinates of k are in the reciprocal axes of the conventional cell.", "The remaining notes are on the crystal's structure and ground state.", "r²SCAN+U can choose the wrong magnetic order, or give one to a crystal that really has none."], "caution": "The crystal's structure or ground state is in some doubt; see the notes after the results.", "structure": {"cell": {"a": 8.626, "b": 6.29, "c": 7.381, "beta": 115.37}, "sites": [["Mn", "4e", 0, 0.4634, 0.25], ["Cr", "4a", 0, 0, 0], ["F", "4e", 0, 0.0904, 0.25], ["F", "8f", 0.0196, 0.2989, 0.9674], ["F", "8f", 0.2406, 0.0343, 0.628]], "relaxed_in": "r²SCAN+U (U = 1.7 eV on Mn and 1 eV on Cr)", "starting_structure": "a measured one from the Crystallography Open Database"}, "values": {"band_gap_eV": 3.73, "gap_type": "indirect, but nearly direct", "valence_top_at": "near k = (0, 0.49, 0)", "conduction_bottom_at": "zone-boundary point k = (1, 0, 0)", "least_direct_gap_eV": 3.76, "least_direct_gap_at": "near k = (0, 0.49, 0)", "sizes_of_the_largest_moments_within_atomic_spheres_μB": {"Mn": 4.19, "Cr": 2.44}}, "ground_state": {"method": "r²SCAN+U", "program": "dft", "energy_above_hull_meV_per_atom": 15, "band_gap_eV": 2.41, "magnetic_order": "ferromagnetic", "kind_of_order_is_decided_in_this_method": false}, "notes_on_the_results": {"notes": ["Both edges belong to the majority spin.", "The remaining notes are on the crystal's structure and ground state.", "The magnetic order is undecided, since the lowest states are too close to rank with confidence.", "The gap depends on the order: in r²SCAN+U and on the same k-points, another state, with opposed spins and no net moment, has a gap that is 0.48 eV wider."]}, "run_times": {"this_property": ["HSE06 single point with band energies (14 atoms, 45 k-points, bands at 4 k-points, spin-polarised): 96 s on 16 vCPUs (AMD EPYC)."]}}